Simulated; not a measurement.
{"formula": "Y3ONS2", "space_group": "C2/m", "property": "point defect", "of": {"defect": "Mg on Y's site", "site": ["Y", "4i", 0.1967, 0, 0.672]}, "method": {"name": "HSE06 supercell at one k-point, with the atoms held where r²SCAN left them after a search in PBEsol, and corrected for its size", "program": "VASP 6.6.1, with our DFT code for the band gap and the permittivities, and pydefect 0.10.1 for the correction", "known_error": "Only two deep acceptors' levels were checked, which were 0.06 and 0.13 eV deeper than measured; it binds localised holes less deeply than our study in r²SCAN, by up to 2 eV in the widest gaps."}, "notes": ["Only the nearest neighbours are listed, so longer bonds may be left out.", "The remaining notes are on the crystal's structure and ground state.", "The gap in r²SCAN is typically 20 to 30% too narrow, by our tests."], "caution": "Some of these results are doubtful; see the notes after them.", "structure": {"cell": {"a": 15.134, "b": 3.825, "c": 9.522, "beta": 99.54}, "sites": [["Y", "4i", 0.0524, 0, 0.2625], ["Y", "4i", 0.1967, 0, 0.672], ["Y", "4i", 0.3895, 0, 0.0555], ["O", "4i", 0.4599, 0, 0.8613], ["N", "4i", 0.0951, 0, 0.8055], ["S", "4i", 0.2152, 0, 0.1519], ["S", "4i", 0.3648, 0, 0.5302]], "relaxed_in": "r²SCAN", "starting_structure": "a calculated one, made by putting other elements into a structure from the Materials Project or the Crystallography Open Database and relaxing it with the learned potential PET-OMat"}, "values": {"host_band_gap_eV": 3.24, "stable_charges": [0, -1], "further_charges_may_be_stable": true, "transition_levels": [{"charges": "0/-1", "above_valence_band_eV": 0.73, "below_conduction_band_eV": 2.51}]}, "ground_state": {"method": "r²SCAN", "program": "our DFT code", "energy_above_hull_meV_per_atom": 7, "magnetic_order": "none"}, "notes_on_the_results": {"notes": ["Charges from +1 to −1 were calculated, in a supercell of 56 atoms whose images lie 9.5 Å apart. There, at one mean-value k-point, away from Γ, VASP relaxed eleven defect structures with PBEsol, and then, with r²SCAN, the best at each charge that the defect held. A relaxation stops, often at its first step in the second functional, once it is predicted to gain under 4 meV more in the first or 8 meV in the second, and that gain is counted. One that runs out of steps may have up to 50 meV left. The size correction (after Kumagai and Oba) uses a static permittivity of 12.4 to 14.9 by axis. Of three sites it is on the one that is lowest at a charge of −1, by 0.28 and 0.59 eV in PBEsol. Its other charges were started only there, and on another site its levels may differ.", "VASP then ran HSE06 on three of the defect's structures and on the perfect cell, with the atoms held. Those are the states that were stable in r²SCAN or might become so, and the hybrid hasn't tested any other charge. The valence-band top is the perfect cell's highest level, moved by r²SCAN's step from its k-point to the true top, and the gap of 3.2 eV is HSE06's by our DFT code.", "As the Fermi level rises through the gap, the defect's charge goes from 0 to −1. (0/−1) lies 0.73 eV above the valence-band top and 2.51 eV below the conduction-band bottom. No positive state was found to be stable in the gap (but no starting structure put a second hole into the first one's distortion).", "Counting from the valence-band top, the study from r²SCAN's energies, in the same gap, has (0/−1) at 0.80 eV. That study's energy at a charge of 0 isn't plain r²SCAN's, whose self-interaction tends to spread a carrier. The trapped hole's energy is taken from its orbital, as calculated in the same structure without that carrier.", "At a charge of −1, it has 1 N at 2.04 Å and 4 S at 2.67 to 2.74 Å, where Y had 1 N at 2.15 Å and 4 S at 2.75 Å. At a charge of 0, with one unpaired electron and 67% of the atoms' spin on one N, it has 1 N at 2.12 Å and 4 S at 2.66 to 2.70 Å, where Y had 1 N at 2.15 Å and 4 S at 2.75 Å.", "With self-interaction taken out, the study in r²SCAN traps a hole 0.80 eV from the valence-band top, at a charge of 0. Methods can differ by half an eV or more on such a carrier, even on one structure.", "HSE06 often makes so wide a gap too narrow, by a few tenths of an eV or, in the widest, by over 2 eV, so levels may lie further from one edge or both than is given, and one just inside the true gap may be missed."]}, "run_times": {"this_property": ["Our DFT code, r²SCAN single point (14 atoms, 36 k-points): 8 s on 4 vCPUs (AMD EPYC).", "Our DFT code, HSE06 single point with band energies (14 atoms, 36 k-points, bands at 3 k-points): 80 s on 16 vCPUs (AMD EPYC).", "Our DFT code, r²SCAN single point with band energies (14 atoms, 81 k-points, bands at 4 k-points): 13 s on 4 vCPUs (AMD EPYC).", "Our DFT code, r²SCAN DFPT Γ-point phonons, permittivity and Born charges with their ground state (14 atoms, 60 k-points, further k-points of its own for the field's response): 60 s on 16 vCPUs (AMD EPYC).", "pydefect, finite-size charge corrections, 19 runs: 2 to 5 s each on 4 vCPUs, summing to 53 s.", "Its runs, timed or not, include those on the perfect crystal, and the semilocal search for the defect's structures."]}}